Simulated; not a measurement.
{"formula": "MgPt7Si2", "space_group": "I4/mmm", "property": "Bader charges", "method": {"name": "r²SCAN, with Bader's analysis of the density", "program": "our DFT code", "known_error": "In our tests on over 100 crystals, our DFT code's and VASP's mean charges of an element differed by 0.01 e in the median, and by about 0.3 e at most, in perchlorates, where our DFT code's match a calculation with all the electrons."}, "notes": ["Sites are numbered by element in the order of the structure's list, and are given only where an element's atoms differ by 0.05 e or more.", "A Bader charge is not an oxidation state: in a salt it's usually smaller, and in an alloy it also counts how the atoms share the space.", "Our own script averages the atoms' charges, and gives any maximum of the density on a bond between two like atoms of a non-metal or metalloid to those atoms.", "Electrons between the atoms, as in an electride, count as an atom's unless the density has a maximum there.", "The values leave out spin–orbit coupling."], "values": {"mean_charges_e": {"Mg": 1.67, "Pt": -0.72, "Si": 1.67}, "charges_of_unlike_sites_e": {"Pt1": -0.63, "Pt2": -0.71, "Pt3": -0.74}, "mean_basin_volumes_Å3": {"Mg": 5.1, "Pt": 19.2, "Si": 7.2}}, "structure": {"cell": {"a": 3.969, "c": 19.535}, "sites": [["Mg", "2a", 0, 0, 0], ["Pt", "2b", 0, 0, 0.5], ["Pt", "4d", 0, 0.5, 0.25], ["Pt", "8g", 0, 0.5, 0.1033], ["Si", "4e", 0, 0, 0.326]], "relaxed_in": "r²SCAN", "starting_structure": "a calculated one from the Alexandria database"}, "ground_state": {"method": "r²SCAN", "program": "our DFT code", "energy_above_hull_meV_per_atom": 0, "magnetic_order": "none"}, "run_times": {"this_property": ["Our DFT code, r²SCAN single point with Bader charges (10 atoms, 675 k-points): 45 s on 4 vCPUs (AMD EPYC)."]}}